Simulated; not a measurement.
{"formula": "AgAu3Zn2", "space_group": "Cmmm", "property": "surface energy and work function", "of": {"face": "(0 1 0)", "termination": "Au, with Zn at 0.30 Å beneath it as cut"}, "method": {"name": "r²SCAN on a slab", "program": "dft", "known_error": "In our r²SCAN tests, work functions were 0.2 eV too low on average and up to 0.7 (37 faces of 16 crystals), and five elements' mean surface energies within 21% of measurement; compounds' are untested."}, "notes": ["The surface stress is rough: in our test on one face of a metal, it went from 0.8 to 1.9 N/m with the mesh and the thickness.", "The cut breaks 28.1 Au–Zn (2.70 Å) and 14.1 Au–Au (3.00 Å) bonds per nm², for the two new faces together.", "The slab is bare and stoichiometric. A learned potential (PET-OMat) chose its cut and starting positions, from which r²SCAN relaxed it, with its middle held. A reconstruction may have been missed, and no other thickness was tried.", "The values leave out spin–orbit coupling."], "caution": "Some of these results are doubtful; see the notes after them.", "values": {"surface_energy_J_per_m2": 0.96, "work_function_eV": 4.89, "tensile_surface_stress_averaged_over_directions_N_per_m": 3.3, "outer_atoms_move_out_from_slab_middle_A": {"Au": -0.05}}, "structure": {"cell": {"a": 4.61, "b": 13.73, "c": 3.087}, "sites": [["Ag", "2a", 0, 0, 0], ["Au", "2c", 0.5, 0, 0.5], ["Au", "4j", 0, 0.1803, 0.5], ["Zn", "4i", 0, 0.3418, 0]], "relaxed_in": "r²SCAN", "starting_structure": "a calculated one from the Alexandria database", "slab": {"atoms": 12, "thickness_A": 13.7, "surface_cell": {"a": 3.09, "b": 4.61, "gamma": 90.0}}}, "ground_state": {"method": "r²SCAN", "program": "dft", "energy_above_hull_meV_per_atom": 19, "magnetic_order": "none"}, "notes_on_the_results": {"notes": ["Relaxed in a learned potential, the crystal itself gains a little by distorting, which may have lowered this surface energy by up to 0.05 J/m².", "Another cut of this face gives 0.93 J/m², as the mean of its two sides."]}, "run_times": {"this_property": ["The learned potential PET-OMat, first guess at the structure, which DFT may not use (6 atoms): 11 s on 4 vCPUs (Intel Xeon).", "The learned potential PET-OMat, screening and relaxations of candidate slabs, 3 runs (at most 112 atoms): from 35 s (1 face) to 3.5 min (13 faces) on 16 vCPUs (Intel Xeon), summing to 4.8 min.", "r²SCAN relaxation in a fixed cell, 5 runs (cell with vacuum, 4 steps): from 11 s (12 atoms, 96 k-points) to 60 s (48 atoms, 36 k-points) on 16 vCPUs (AMD EPYC), summing to 2.5 min.", "r²SCAN single point, 7 runs: from 13 s (6 atoms, 2,088 k-points) to 95 s (48 atoms, 72 k-points, cell with vacuum) on 16 vCPUs, summing to 4.1 min.", "r²SCAN single point, 2 runs (12 atoms, 216 k-points, cell with vacuum): 66 to 80 s each on 4 vCPUs (Intel Xeon).", "Together these used 3.2 vCPU-hours.", "These runs were for 5 cuts of its faces together."]}}